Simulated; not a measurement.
{"material": "amorphous W₇₀Si₁₆P₁₄", "family": "amorphous metals", "design": {"base": "W", "second": "Si", "second_percent": 16, "third": "P", "third_percent": 14, "fourth": null, "fourth_percent": 0}, "nominal_atomic_percent": {"P": 14.0, "Si": 16.0, "W": 70.0}, "method": "One cell of this glass, which learned potentials quenched from the melt and DFT then relaxed. One cell's values scatter about the glass's. So fast a quench leaves more disorder than a real glass has, and the composition may really crystallise or unmix. VASP then calculated the cells in r²SCAN at one k-point, without spin. A cell counts as relaxed if no force is over 0.15 eV/Å. For the moduli, our DFT code relaxed the atoms of this cell further, to a tolerance of 0.01 eV/Å, in r²SCAN at one k-point, at VASP's volume and with spin treated as in VASP. No atom moved by more than 0.03 Å. Our DFT code then relaxed the atoms again under each of six strains, at ±1%. A cell gives no moduli if an atom then moves by over 0.15 Å. One k-point is coarse for a metal, so a finer mesh could move the moduli either way. The moduli are Voigt's averages, an upper bound. Neighbours are counted within the mean of their solid-angle shells (but within 0.4 Å of the sum of their covalent radii for a pair of B or P with B, Si, P or Ge), and their means are over the atoms. The mean bond length averages each kind of bond's median. The formation energy is from the elements' crystals and molecules, whose runs had their own cutoff and k-meshes, with no correction.", "check_against_measurements": {"summary": "Against measurements on amorphous metals, this method's mean error, and its root-mean-square error in a change, were: density 3% high and 9% (31 cases); Young's modulus 9% low and 17% (58 cases, and 2 with no value). Over amorphous materials of all sorts, they were 1% high and 2% for 50 bond lengths, and 1% high and 13% for 53 coordination numbers. No formation energy or thermal conductivity was compared. Magnetisations were compared almost only for alloys rich in Fe, Co and Ni. The spins start parallel, so a dilute alloy can keep a moment here and really be no ferromagnet, as Co₄₅Y₅₅ did, with 0.12 T. Moduli for which DFT relaxed the atoms under strain, as here, weren't compared with measurements. In those that were, a learned potential proposed how the atoms shift, which relaxes them less fully, and so gives stiffer values. So this record's method is probably further below measured moduli, on average, than that comparison shows.", "properties": {"density": {"bar": "missed, with an error in a change of 9%, against a bar of 5.5% and 80% for predicting no change", "least_change_taken_as_resolved": "10%"}, "Young's modulus": {"bar": "unchecked", "least_change_taken_as_resolved": "22%"}}}, "atoms_in_the_cell": {"P": 14, "Si": 16, "W": 70}, "density_g_per_cm3": 15.084, "youngs_modulus_gpa": 174.5, "mean_coordination": 11.86, "mean_bond_length_angstrom": 2.788, "formation_energy_ev_per_atom": 0.1, "bulk_modulus_gpa": 250.954, "shear_modulus_gpa": 63.037, "failures": [], "structure_from_the_learned_potential": {"cubic_cell_side_angstrom": 11.483, "positions_angstrom": {"P": [[1.018, 8.922, 10.646], [9.798, 10.219, 2.673], [3.034, 11.219, 8.991], [4.908, 6.125, 0.199], [6.838, 6.702, 8.983], [10.369, 1.826, 2.015], [1.524, 3.065, 3.056], [7.61, 3.403, 0.801], [1.348, 10.652, 2.106], [6.713, 8.544, 3.115], [5.34, 8.796, 11.322], [10.794, 6.344, 2.528], [6.904, 1.391, 4.732], [11.467, 7.277, 7.54]], "Si": [[8.431, 0.638, 7.46], [5.282, 1.587, 9.368], [6.211, 10.752, 8.508], [2.627, 8.631, 2.235], [4.558, 2.663, 2.804], [10.321, 1.383, 11.103], [3.709, 3.922, 6.438], [8.586, 9.362, 7.551], [0.816, 9.203, 5.765], [0.861, 2.164, 7.964], [7.174, 5.397, 6.371], [9.146, 8.416, 0.206], [1.596, 5.305, 11.098], [4.964, 10.965, 4.251], [8.509, 4.377, 8.502], [4.384, 3.852, 10.246]], "W": [[8.997, 6.787, 7.577], [5.775, 3.581, 4.913], [9.79, 10.064, 5.205], [4.23, 9.108, 9.221], [5.506, 2.266, 0.455], [9.519, 3.89, 10.951], [4.357, 6.8, 2.644], [0.857, 0.904, 3.838], [1.587, 0.145, 6.436], [3.313, 4.618, 3.918], [2.439, 4.116, 8.793], [7.329, 8.922, 9.933], [4.218, 10.652, 6.754], [3.065, 7.585, 11.424], [10.682, 4.419, 6.671], [9.062, 5.343, 4.678], [5.042, 8.549, 4.794], [6.913, 7.28, 0.993], [3.145, 1.539, 10.646], [6.696, 6.096, 3.765], [7.81, 3.25, 3.245], [0.65, 3.001, 10.41], [10.82, 7.236, 5.255], [7.007, 10.541, 5.773], [2.736, 10.422, 11.447], [9.013, 7.907, 2.994], [9.008, 0.741, 3.836], [8.334, 2.951, 6.175], [10.659, 10.86, 7.634], [8.256, 1.16, 0.869], [1.509, 9.548, 8.268], [0.587, 0.152, 9.785], [1.779, 6.25, 1.994], [10.398, 8.642, 9.348], [6.094, 8.335, 7.407], [0.578, 5.201, 4.189], [6.288, 0.599, 2.521], [4.758, 6.117, 5.839], [7.892, 7.956, 5.364], [5.734, 4.623, 1.885], [6.015, 1.331, 6.926], [1.887, 6.985, 9.145], [6.62, 4.842, 10.584], [1.032, 1.261, 0.986], [1.794, 5.702, 6.643], [8.924, 11.048, 9.981], [7.746, 10.072, 1.336], [2.621, 10.228, 4.288], [8.72, 5.425, 1.636], [3.49, 0.564, 2.023], [10.906, 10.287, 0.403], [4.884, 9.638, 1.993], [5.776, 3.837, 7.897], [5.775, 11.219, 11.11], [4.364, 6.146, 8.62], [11.26, 7.065, 0.159], [8.84, 6.389, 10.31], [0.216, 8.684, 3.037], [7.641, 2.101, 9.694], [2.85, 3.537, 1.058], [10.476, 3.147, 4.021], [3.675, 1.569, 4.913], [11.115, 5.285, 9.126], [11.427, 4.086, 1.429], [10.04, 2.233, 8.688], [10.609, 1.446, 6.057], [3.198, 8.137, 6.831], [3.402, 1.784, 7.73], [1.48, 2.989, 5.651], [2.31, 7.344, 4.515]]}}, "structure_relaxed_by_dft": {"cubic_cell_side_angstrom": 11.482, "positions_angstrom": {"P": [[1.065, 8.925, 10.632], [9.886, 10.178, 2.747], [2.963, 11.265, 8.872], [4.892, 6.12, 0.169], [6.718, 6.542, 8.868], [10.242, 1.984, 1.955], [1.442, 3.085, 3.1], [7.373, 3.41, 0.885], [1.288, 10.596, 2.157], [6.781, 8.583, 3.117], [5.34, 8.834, 11.294], [10.798, 6.304, 2.458], [7.133, 1.512, 4.821], [11.387, 6.824, 7.644]], "Si": [[8.541, 0.611, 7.33], [5.239, 1.497, 9.362], [6.342, 10.826, 8.595], [2.682, 8.688, 2.18], [4.508, 2.666, 2.756], [10.284, 1.212, 11.173], [3.786, 4.065, 6.485], [8.636, 9.31, 7.532], [0.805, 9.263, 5.736], [0.985, 1.979, 8.08], [7.2, 5.477, 6.199], [9.073, 8.42, 0.182], [1.618, 5.292, 11.095], [5.029, 11.014, 4.279], [8.596, 4.222, 8.664], [4.249, 3.775, 9.673]], "W": [[8.872, 6.798, 7.704], [5.784, 3.498, 4.869], [9.791, 10.142, 5.228], [4.226, 9.192, 9.228], [5.28, 2.331, 0.3], [9.346, 3.707, 11.09], [4.402, 6.882, 2.632], [0.906, 0.857, 3.902], [1.706, 0.177, 6.353], [3.33, 4.617, 3.873], [1.997, 4.239, 8.651], [7.322, 8.831, 9.866], [4.366, 10.696, 6.782], [3.078, 7.642, 11.371], [10.833, 4.396, 6.796], [9.166, 5.333, 4.661], [5.11, 8.615, 4.795], [6.862, 7.308, 0.977], [2.962, 1.588, 10.504], [6.71, 6.132, 3.743], [7.918, 3.372, 3.245], [0.567, 2.92, 10.508], [10.814, 7.196, 5.388], [7.129, 10.57, 5.686], [2.639, 10.501, 0.052], [9.041, 7.898, 2.985], [9.012, 0.752, 3.694], [8.434, 3.082, 6.36], [10.695, 10.76, 7.626], [8.115, 1.233, 0.796], [1.468, 9.576, 8.247], [0.478, 11.401, 9.927], [1.874, 6.289, 1.942], [10.397, 8.525, 9.368], [6.122, 8.398, 7.418], [0.591, 5.273, 4.181], [6.257, 0.741, 2.626], [4.822, 6.194, 5.729], [7.903, 7.919, 5.385], [5.623, 4.639, 1.901], [6.107, 1.34, 6.939], [1.78, 7.001, 9.159], [6.478, 4.744, 10.529], [0.985, 1.313, 1.148], [1.957, 5.818, 6.527], [8.871, 10.976, 9.927], [7.825, 10.172, 1.43], [2.685, 10.231, 4.276], [8.682, 5.461, 1.622], [3.512, 0.553, 2.005], [10.92, 10.099, 0.505], [4.978, 9.705, 1.999], [6.02, 3.934, 7.696], [5.833, 11.239, 11.179], [4.216, 6.202, 8.58], [11.231, 7.097, 0.154], [8.665, 6.325, 10.405], [0.28, 8.469, 3.084], [7.607, 1.875, 9.494], [2.751, 3.474, 1.115], [10.542, 3.131, 4.109], [3.718, 1.601, 4.903], [10.943, 5.255, 9.471], [11.365, 4.15, 1.388], [10.113, 2.079, 8.754], [10.746, 1.486, 6.101], [3.23, 8.25, 6.846], [3.492, 1.911, 7.691], [1.545, 3.078, 5.734], [2.423, 7.406, 4.496]]}}, "run_times": ["tight r²SCAN relaxation in our DFT code, 6 runs (100 atoms): 23 to 52 s each on 16 vCPUs (AMD EPYC, Intel Xeon).", "r²SCAN relaxations in our DFT code at a strain of each sign, 27 runs (100 atoms): 42 to 117 s each on 16 vCPUs (AMD EPYC, Intel Xeon)."]}